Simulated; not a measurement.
{"formula": "YVO4", "space_group": "I4_1/amd", "property": "point defect", "of": {"defect": "interstitial H"}, "method": {"name": "HSE06 supercell at one k-point, with the atoms relaxed from where r²SCAN left them after a search in PBEsol, and corrected for its size, with r²SCAN's changes of energy in a larger supercell of 96 atoms", "program": "VASP 6.6.1, with our DFT code for the band gap and the permittivities, and pydefect 0.10.1 for the correction", "known_error": "This sort of defect wasn't checked systematically, but donors' levels deeper than 0.1 eV were 0.3 eV from measured ones on average, and anion vacancies' 0.5 eV; those tests had no larger supercell and no relaxation in the hybrid."}, "notes": ["Charges from +1 to −1 were calculated, in a supercell of 48 atoms whose images lie 9.5 Å apart. There, at one mean-value k-point, away from Γ, VASP relaxed twelve defect structures with PBEsol, and then, with r²SCAN, the best at each charge that the defect held. A relaxation stops, often at its first step in the second functional, once it is predicted to gain under 4 meV more in the first or 8 meV in the second, and that gain is counted. One that runs out of steps may have up to 50 meV left. The size correction (after Kumagai and Oba) uses a static permittivity of 9.3 to 14.9 by axis.", "Only its likeliest places were calculated, so a lower one may have been missed. Only the nearest neighbours are listed, so longer bonds may be left out.", "In such a compound of V, HSE06's gap may be too wide as well as too narrow, and the levels' depths err with it.", "The remaining notes are on the crystal's structure and ground state.", "In our tests on thirteen oxides of pentavalent V, the gap in r²SCAN was from 13% narrower than the measured one to 30% wider, and more often wider."], "caution": "The crystal's structure or ground state is in some doubt; see the notes after the results.", "structure": {"origin_choice": 2, "cell": {"a": 7.129, "c": 6.284}, "sites": [["Y", "4a", 0, 0.75, 0.125], ["V", "4b", 0, 0.25, 0.375], ["O", "16h", 0, 0.066, 0.2014]], "relaxed_in": "r²SCAN", "starting_structure": "a measured one from the Crystallography Open Database"}, "values": {"host_band_gap_eV": 4.57, "stable_charges": [1, 0], "transition_levels": [{"charges": "+1/0", "above_valence_band_eV": 3.16, "below_conduction_band_eV": 1.41}], "capture_of_a_carrier": {"charge_before": 0, "captures": "hole", "zero_phonon_line_eV": 3.16, "relaxation_energy_eV": 1.2, "mean_phonon_energy_meV": 83, "huang_rhys_factor": 14.4, "classical_barrier_to_nonradiative_capture_eV": 0.8, "emission_peak_if_radiative_eV": 1.96, "emission_width_at_300_K_eV": 0.78}}, "ground_state": {"method": "r²SCAN", "program": "our DFT code", "energy_above_hull_meV_per_atom": 0, "magnetic_order": "none"}, "notes_on_the_results": {"notes": ["VASP then relaxed the perfect cell and three of the defect's structures in HSE06, on the same lattice. The perfect cell's atoms moved by up to 0.01 Å, which gained 0.08 eV, and the defect's structures were given the same moves beforehand. The valence-band top is the perfect cell's highest level, moved by r²SCAN's step from its k-point to the true top. The gap of 4.57 eV is HSE06's by our DFT code on r²SCAN's structure, plus the 0.08 eV by which relaxing widened it at the cell's k-point.", "With r²SCAN, VASP also relaxed the states that are stable or nearly so in a larger supercell, of 96 atoms whose images lie 11.9 Å apart, and corrected them likewise. That changed their energies by −0.04 eV at +1 and 0.00 eV at 0. HSE06 wasn't run in that cell, and its energies at those charges are given the same changes.", "As the Fermi level rises through the gap, the defect's charge goes from +1 to 0. (+1/0) lies 3.16 eV above the valence-band top and 1.41 eV below the conduction-band bottom. No negative state was found to be stable in the gap.", "Counting from the valence-band top, the study from r²SCAN's energies, in HSE06's gap of 4.49 eV on r²SCAN's structure, has (+1/0) at 3.52 eV.", "At a charge of +1, it has 1 O at 0.99 Å. At a charge of 0, with one unpaired electron and 91% of the atoms' spin on one V, it has 1 O at 0.99 Å.", "The defect's own relaxation in HSE06 gained 0.02 eV at +1, 0.02 eV at 0 and 0.00 eV at −1.", "From H₂ gas at 1000 K and 1 bar, whatever else that would form, H⁺ costs −2.22 eV with the Fermi level at the valence-band top.", "At a charge of 0 the defect can capture a hole from the valence-band top, which frees 3.16 eV. The atoms then move, by 1.8 amu^½ Å in mass-weighted distance, and give 1.20 eV to phonons, so the emission peaks at 1.96 eV. Of that relaxation, 0.36 eV is the correction for the cell's size, mostly for the ions' polarisation beyond it. The motion and its forces are only those within the cell. By the forces that set off that motion, the phonons' mean energy is 83 meV, and so the Huang–Rhys factor is 14. That makes the band 0.75 eV wide at half its height in the cold, and 0.78 eV at 300 K. The two states' parabolas cross 0.80 eV up, which is the classical barrier to capture without light. Any error in HSE06's gap passes into these energies. Stiff modes rule the phonons' mean energy, so the Huang–Rhys factor is a lower bound. In our one test, HSE06 put the emission of C in GaN 0.6 eV too low.", "The remaining notes are on the crystal's structure and ground state.", "Only estimates put some other structures of this formula higher, so one may still be lower. They rest on stored DFT results in our DFT code's r²SCAN and our DFT code's r²SCAN+rVV10, shifted by a fit to the scale of our DFT code's r²SCAN. Only the shift depends on structures that a learned potential relaxed."]}, "run_times": {"this_property": ["Our DFT code, r²SCAN single point (12 atoms, 4×4×4 k-mesh): 3 s on 4 vCPUs (Intel Xeon 6975P-C).", "Our DFT code, HSE06 single point with band energies (12 atoms, 32 k-points, bands at 1 k-point): 10 s on 16 vCPUs (AMD EPYC 9R45).", "Our DFT code, r²SCAN single point with band energies (12 atoms, 5×5×5 k-mesh, bands at 4 k-points): 7 s on 4 vCPUs (Intel Xeon 6975P-C).", "Our DFT code, r²SCAN DFPT Γ-point phonons, permittivity and Born charges with their ground state (12 atoms, 4×4×4 k-mesh, further k-points of its own for the field's response): 44 s on 4 vCPUs (Intel Xeon).", "pydefect, finite-size charge corrections, 17 runs: 2 to 4 s each on 4 vCPUs, summing to 46 s.", "Its runs, timed or not, include those on the perfect crystal, and the semilocal search for the defect's structures."]}}